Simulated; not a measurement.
{"formula": "Mg7Sb", "space_group": "Fm-3m", "property": "relaxed structure and formation energy", "method": {"name": "r²SCAN", "program": "dft", "known_error": "On alloys and other crystals with few anions or none in our tests, it missed measured formation enthalpies by 0.05 eV per atom and volumes by 1.5% on average. Its competing phases and elements may have used any of our builds. Put on one zero, their energies agreed within 0.13 meV per atom in nine of ten, but about one magnetic run in fifty ended in another state."}, "notes": ["A learned potential took the relaxation's first steps, and DFT finished it. No distortion of lower symmetry was looked for, except any that an order of spins or orbitals brings, so the crystal may be unstable against one.", "The values with spin–orbit coupling rest on a further run, with no atom moved. All the others leave it out.", "The hull is built from a list of measured and predicted phases of these elements, in the same method. Most of those were relaxed by a learned potential and then loosely by DFT, which in a few left the potential's cell as it was.", "The states at the Fermi level are averaged over about 0.1 eV.", "A label such as Mg1 counts that element's sites, in the structure's order.", "The formation energy is relative to hcp Mg and rhombohedral Sb."], "caution": "Some of these results are doubtful; see the notes after them.", "structure": {"cell": {"a": 8.982}, "sites": [["Mg", "4a", 0, 0, 0], ["Mg", "24d", 0, 0.25, 0.25], ["Sb", "4b", 0.5, 0.5, 0.5]], "relaxed_in": "r²SCAN", "before_relaxation": {"source": "a calculated one from the Alexandria database", "space_group": "Fm-3m", "cell": {"a": 9.035}, "sites": [["Mg", "4a", 0, 0, 0], ["Mg", "24d", 0, 0.25, 0.25], ["Sb", "4b", 0.5, 0.5, 0.5]]}}, "values": {"formation_energy_eV_per_atom": -0.08, "energy_above_hull_meV_per_atom": 81, "cohesive_energy_eV_per_atom": 1.9, "band_gap_eV": 0.0, "states_at_fermi_level_per_eV_per_atom": 0.37, "unenhanced_sommerfeld_coefficient_mJ_per_K2_per_mol_of_atoms": 0.86, "density_g_per_cm3": 2.68, "volume_Å3_per_atom": 22.65, "magnetic_order": "none", "formation_energy_with_spin_orbit_eV_per_atom": -0.08, "band_gap_with_spin_orbit_eV": 0.0, "states_at_fermi_level_with_spin_orbit_per_eV_per_atom": 0.37, "dimensions_of_bonding": 3, "is_polar": false, "nearest_neighbours_Å": {"Mg–Mg": 3.18, "Mg–Sb": 3.18}, "neighbours": {"Mg1": "12 Mg at 3.18 Å [cuboctahedron]", "Mg2": "10 Mg at 3.18 Å and 2 Sb at 3.18 Å [cuboctahedron]", "Sb": "12 Mg at 3.18 Å [cuboctahedron]"}, "lowest_mixture_of_other_formulas": [{"formula": "Mg", "share_of_atoms": 0.688}, {"formula": "Mg3Sb2", "space_group": "Ia-3", "share_of_atoms": 0.312, "formation_energy_eV_per_atom": -0.517, "structure_is_from": "the Materials Project"}], "energy_above_that_mixture_meV_per_atom": 81}, "notes_on_the_results": {"notes": ["The Mg₃Sb₂ in the mixture lies 21 meV per atom below its usual form, which is in space group P-3m1 (COD 1539534).", "Learned potentials relaxed some other structures of this formula and put them higher, and DFT didn't calculate them, so one may still be lower. The nearest is in space group P-6m2, and is estimated to lie about 20 meV per atom higher.", "The relaxed crystal is itself among the listed phases, one from Alexandria.", "No moments survive from a start with parallel spins."]}, "run_times": {"relaxation_and_ground_state": ["The learned potential PET-MAD, first guess at the structure, which DFT may not use (8 atoms): 13 s on 4 vCPUs (AMD EPYC).", "r²SCAN single point, 4 runs (8 atoms): from 4 s (6×6×6 k-mesh, light settings) to 7 s (6×6×6 k-mesh, spin-polarised, light settings) on 4 vCPUs (AMD EPYC), summing to 24 s.", "r²SCAN relaxation (8 atoms, 6×6×6 k-mesh, 4 steps): 10 s on 4 vCPUs (AMD EPYC).", "r²SCAN single point with band energies (8 atoms, 6×6×6 k-mesh, bands at 68 k-points): 10 s on 4 vCPUs (AMD EPYC).", "r²SCAN single point with density of states (8 atoms, 5×5×5 k-mesh, 10×10×10 k-mesh for the density of states): 10 s on 4 vCPUs (AMD EPYC).", "r²SCAN+SOC single point with density of states (8 atoms, 5×5×5 k-mesh, 10×10×10 k-mesh for the density of states): 9 s on 16 vCPUs (AMD EPYC).", "Together these used 6.9 vCPU-minutes."]}}